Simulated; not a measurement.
{"material": "P6₃/mmc VP(10-10) on P6₃/mmc Ti₂InN(0001)", "family": "joints between two conductors", "design": {"substrate": "Ti2InN", "film": "VP", "fit": 1}, "method": "One abrupt interface between two stoichiometric slabs in vacuum, at 0 K, with the film strained to the substrate. Indices are on the axes of each space group's standard setting. Each crystal was relaxed beforehand in r²SCAN+rVV10 in VASP. The learned potential PET-MAD ranked its faces and endings, and with D3 chose the arrangement, and but for magnetic metals and some other magnets set the film's thinning and inner displacements and each slab's far face, which DFT holds as they are. r²SCAN+rVV10 in our DFT code (PAW, 480 eV, dipole correction) relaxed up to 6 Å on each side of the interface, and the same atoms of each slab alone, for up to three pairs of endings. The values are those of the pair with the highest work of separation less the cost of its two cuts, which is the potential's less what the bare slabs gain in DFT.", "check_against_measurements": {"summary": "The works were compared with published values for 30 pairs. The 6 pairs of solid elements, whose values rest on estimated surface energies, were 0.27 J/m² off (root mean square), but the 24 of a metal on a carbide, nitride or boride, mostly measured as liquid drops and then raised by 28% (the median by which the solid metals' calculated surface energies exceed their liquids' measured surface tensions), were 1.3 J/m² too high on average, and their differences hardly beat predicting none (1.15 against 1.26 J/m²). The work functions of 41 faces, nearly all of elements, were 0.31 eV off, and 0.11 eV too low on average. Works between other compounds, and the distance, are unchecked. About a fifth of the library was added after this comparison: most of its magnets, ordered alloys and semimetals, every crystal of over 24 atoms, and those with Pr, Nd or a noble gas.", "properties": {"work of separation": {"bar": "missed, with an error in a change of 1.18 J/m², against a bar of 0.45 and 1.44 for predicting no change", "least_change_taken_as_resolved": "1.45 J/m²"}, "contact potential": {"bar": "missed, with an error in a change of 0.41 eV, against a bar of 0.30 and 0.82 for predicting no change", "least_change_taken_as_resolved": "0.45 eV"}}}, "warnings": ["Nothing tests how far the two crystals would react in time, or whether this interface could be grown. Other faces, endings or oxygen contents can give very different values."], "substrate": {"formula": "Ti2InN", "space_group": "P6_3/mmc", "lattice_lengths_A": [3.065, 3.065, 13.999], "face": "(0001)", "cells_in_the_ending": 1, "outer_planes_before_relaxing": "Ti, N at 1.1 Å, Ti at 2.2 Å", "on_the_relaxed_bare_face": "each element's outermost atom lies at a depth of 0.0 Å for Ti, 1.1 Å for N and 4.6 Å for In", "bare_work_function_eV": 4.87}, "film": {"formula": "VP", "space_group": "P6_3/mmc", "lattice_lengths_A": [3.137, 3.137, 6.195], "face": "(10-10)", "cells_in_the_ending": 1, "outer_planes_before_relaxing": "P, V₂ at 0.9 Å, P at 1.8 Å, P at 2.7 Å", "on_the_relaxed_bare_face": "each element's outermost atom lies at a depth of 0.0 Å for P and 1.0 Å for V", "note": "The lattice lengths are the unstrained crystal's, and the bare levels the strained film's.", "bare_work_function_eV": 4.91}, "fit": "5 cells of VP(10-10) on 12 of Ti₂InN(0001), with [0001] along [11-20], in 97.6 Å² and 196 atoms; the film is strained by +1.5% and −1.1% in the plane and +0.3% along its normal", "values": {"work_of_separation_J_per_m2": 3.9, "shortest_distance_across_A": 2.26, "contact_potential_eV": 0.04}, "standard_errors": {}, "definitions": {"work_of_separation_J_per_m2": "The energy to part the interface into two relaxed slabs, with the film still strained.", "shortest_distance_across_A": "The shortest distance between an atom of the substrate and one of the film.", "contact_potential_eV": "The film's work function less the substrate's, on the bare faces that join."}, "search": ["the learned potential PET-MAD, with D3's dispersion, relaxed 32 placings of 2 pairs of endings, and has a work of separation of 4.32 J/m² for this one", "Ti₂InN ends, before relaxing and in one cell of its face, in Ti, N at 1.1 Å, Ti at 2.2 Å", "VP ends, before relaxing and in one cell of its face, in P, V₂ at 0.9 Å, P at 1.8 Å, P at 2.7 Å"], "other_endings": [], "bonding": "shortest distance across 2.26 Å (P–Ti, the film's atom first); contacts within 1.17 times their covalent radii and 0.7 Å of both atoms' shortest: P–Ti 13.3 per nm² at 2.26–2.72 Å, V–Ti 16.4 per nm² at 2.77–3.28 Å", "structure": {"cell_A": [[-6.13, 0.0, 0.0], [0.0, -15.926, 0.0], [0.0, 0.0, 40.32]], "symbols": "In Ti N Ti In Ti N Ti In Ti N Ti In Ti N Ti In Ti N Ti In Ti N Ti In Ti N Ti In Ti N Ti In Ti N Ti In Ti N Ti In Ti N Ti In Ti N Ti In Ti N Ti In Ti N Ti In Ti N Ti In Ti N Ti In Ti N Ti In Ti N Ti In Ti N Ti In Ti N Ti In Ti N Ti In Ti N Ti In Ti N Ti In Ti N Ti P V V P P V V P P V V P P V V P P V V P P V V P P V V P P V V P P V V P P V V P P V V P P V V P P V V P P V V P P V V P P V V P P V V P P V V P P V V P P V V P P V V P P V V P P V V P P V V P P V V P", "substrate_atoms": 96, "positions_from_the_learned_potential_A": [[-4.61, -11.51, 7.19], [-3.07, -12.39, 9.64], [-4.6, -13.27, 10.75], [-4.6, -11.51, 11.85], [-3.06, -12.39, 14.21], [-4.62, -11.49, 16.59], [-4.63, -13.28, 17.61], [-3.07, -12.49, 18.73], [-1.54, -11.51, 7.19], [-0.0, -12.39, 9.64], [-1.54, -13.27, 10.75], [-1.54, -11.51, 11.85], [0.0, -12.39, 14.21], [-1.51, -11.49, 16.59], [-1.51, -13.28, 17.61], [-0.0, -12.41, 18.81], [-3.07, -8.86, 7.19], [-1.54, -9.74, 9.64], [-3.07, -10.62, 10.75], [-3.07, -8.85, 11.85], [-1.53, -9.73, 14.21], [-3.07, -8.83, 16.57], [-3.07, -10.62, 17.6], [-1.62, -9.73, 18.84], [-4.61, -6.21, 7.19], [-3.07, -7.08, 9.64], [-4.6, -7.97, 10.75], [-4.6, -6.2, 11.85], [-3.06, -7.08, 14.21], [-4.62, -6.21, 16.55], [-4.6, -7.96, 17.69], [-3.07, -6.93, 18.73], [-0.01, -8.86, 7.19], [-4.6, -9.74, 9.64], [-0.0, -10.62, 10.75], [-0.0, -8.85, 11.85], [-4.6, -9.73, 14.21], [-6.13, -8.87, 16.62], [-0.0, -10.62, 17.78], [-4.51, -9.73, 18.84], [-1.54, -6.21, 7.19], [-0.0, -7.08, 9.64], [-1.54, -7.97, 10.75], [-1.54, -6.2, 11.85], [0.0, -7.08, 14.21], [-1.51, -6.21, 16.55], [-1.53, -7.96, 17.69], [-0.0, -7.04, 18.84], [-3.07, -3.55, 7.19], [-1.54, -4.43, 9.64], [-3.07, -5.31, 10.75], [-3.07, -3.54, 11.85], [-1.53, -4.42, 14.21], [-3.06, -3.51, 16.54], [-3.07, -5.26, 17.51], [-1.53, -4.44, 18.72], [-4.61, -0.9, 7.19], [-3.07, -1.77, 9.64], [-4.6, -2.66, 10.75], [-4.6, -0.89, 11.85], [-3.06, -1.77, 14.21], [-4.63, -0.9, 16.56], [-4.62, -2.64, 17.67], [-3.07, -1.77, 18.7], [-0.01, -3.55, 7.19], [-4.6, -4.43, 9.64], [-0.0, -5.31, 10.75], [-0.0, -3.54, 11.85], [-4.6, -4.42, 14.21], [-6.13, -3.52, 16.58], [-0.0, -5.33, 17.66], [-4.61, -4.44, 18.72], [-1.54, -0.9, 7.19], [-0.0, -1.77, 9.64], [-1.54, -2.66, 10.75], [-1.54, -0.89, 11.85], [0.0, -1.77, 14.21], [-1.5, -0.9, 16.56], [-1.51, -2.64, 17.67], [-0.0, -1.78, 18.99], [-3.07, -14.17, 7.19], [-1.54, -15.05, 9.64], [-3.07, -0.0, 10.75], [-3.07, -14.16, 11.85], [-1.53, -15.04, 14.21], [-3.07, -14.17, 16.52], [-3.07, -0.0, 17.64], [-1.53, -15.03, 18.72], [-0.01, -14.17, 7.19], [-4.6, -15.05, 9.64], [-0.0, -0.0, 10.75], [-0.0, -14.16, 11.85], [-4.6, -15.04, 14.21], [-6.13, -14.17, 16.54], [-0.0, -0.03, 17.67], [-4.61, -15.03, 18.72], [-6.13, -4.93, 33.13], [-4.7, -3.34, 32.08], [-1.43, -3.34, 32.07], [-3.06, -4.93, 31.39], [-6.13, -3.34, 30.3], [-4.57, -4.93, 29.47], [-1.55, -4.93, 29.47], [-3.06, -6.52, 28.57], [-0.0, -4.93, 27.67], [-4.6, -3.33, 26.76], [-1.53, -3.34, 26.76], [-3.06, -4.93, 25.86], [-6.13, -3.34, 24.94], [-4.6, -4.94, 24.05], [-1.53, -4.94, 24.05], [-3.06, -6.53, 23.12], [-0.0, -4.98, 22.21], [-4.59, -3.36, 21.39], [-1.53, -3.36, 21.39], [-3.06, -4.96, 20.52], [-6.13, -8.11, 33.13], [-4.7, -6.52, 32.08], [-1.43, -6.52, 32.07], [-3.06, -8.12, 31.39], [-6.13, -6.52, 30.3], [-4.57, -8.11, 29.47], [-1.55, -8.12, 29.47], [-3.06, -9.71, 28.57], [-0.0, -8.11, 27.67], [-4.6, -6.52, 26.76], [-1.53, -6.52, 26.76], [-3.06, -8.11, 25.86], [-6.13, -6.51, 24.96], [-4.61, -8.1, 24.09], [-1.52, -8.1, 24.09], [-3.06, -9.71, 23.31], [-6.13, -8.04, 22.25], [-4.57, -6.57, 21.32], [-1.56, -6.57, 21.32], [-3.06, -8.38, 20.57], [-6.13, -11.3, 33.13], [-4.7, -9.71, 32.08], [-1.43, -9.71, 32.07], [-3.06, -11.3, 31.39], [-6.13, -9.71, 30.3], [-4.57, -11.3, 29.47], [-1.55, -11.3, 29.47], [-3.06, -12.89, 28.57], [-0.0, -11.3, 27.67], [-4.6, -9.71, 26.76], [-1.53, -9.71, 26.76], [-3.06, -11.3, 25.86], [-6.13, -9.71, 24.96], [-4.61, -11.31, 24.1], [-1.52, -11.31, 24.1], [-3.06, -12.88, 23.13], [-6.13, -11.37, 22.26], [-4.65, -9.71, 21.64], [-1.47, -9.71, 21.64], [-3.07, -11.07, 20.6], [-6.13, -14.48, 33.13], [-4.7, -12.89, 32.08], [-1.43, -12.9, 32.07], [-3.06, -14.49, 31.39], [-6.13, -12.89, 30.3], [-4.57, -14.49, 29.47], [-1.55, -14.49, 29.47], [-3.06, -0.15, 28.57], [-0.0, -14.48, 27.67], [-4.6, -12.89, 26.76], [-1.53, -12.89, 26.76], [-3.06, -14.48, 25.86], [-6.13, -12.9, 24.96], [-4.6, -14.47, 24.04], [-1.53, -14.47, 24.05], [-3.06, -0.12, 23.17], [-0.0, -14.44, 22.2], [-4.57, -12.84, 21.32], [-1.56, -12.84, 21.32], [-3.06, -14.43, 20.48], [-6.13, -1.74, 33.13], [-4.7, -0.15, 32.08], [-1.43, -0.15, 32.07], [-3.06, -1.75, 31.39], [-6.13, -0.15, 30.3], [-4.57, -1.74, 29.47], [-1.55, -1.75, 29.47], [-3.06, -3.34, 28.57], [-0.0, -1.74, 27.67], [-4.6, -0.15, 26.76], [-1.53, -0.15, 26.76], [-3.06, -1.74, 25.86], [-6.13, -0.15, 24.94], [-4.6, -1.74, 24.04], [-1.53, -1.74, 24.04], [-3.06, -3.37, 23.19], [-6.13, -1.74, 22.15], [-4.59, -0.13, 21.37], [-1.54, -0.13, 21.37], [-3.06, -1.75, 20.98]], "relaxed_positions_A": [[-4.61, -11.51, 7.19], [-3.07, -12.39, 9.64], [-4.6, -13.27, 10.75], [-4.6, -11.51, 11.85], [-3.06, -12.39, 14.21], [-4.62, -11.48, 16.6], [-4.61, -13.28, 17.64], [-3.07, -12.51, 18.77], [-1.54, -11.51, 7.19], [-0.0, -12.39, 9.64], [-1.54, -13.27, 10.75], [-1.54, -11.51, 11.85], [0.0, -12.39, 14.21], [-1.51, -11.48, 16.6], [-1.52, -13.28, 17.64], [-0.0, -12.42, 18.84], [-3.07, -8.86, 7.19], [-1.54, -9.74, 9.64], [-3.07, -10.62, 10.75], [-3.07, -8.85, 11.85], [-1.53, -9.73, 14.21], [-3.07, -8.83, 16.57], [-3.07, -10.62, 17.61], [-1.63, -9.73, 18.87], [-4.61, -6.21, 7.19], [-3.07, -7.08, 9.64], [-4.6, -7.97, 10.75], [-4.6, -6.2, 11.85], [-3.06, -7.08, 14.21], [-4.62, -6.2, 16.58], [-4.6, -7.97, 17.72], [-3.07, -6.95, 18.76], [-0.01, -8.86, 7.19], [-4.6, -9.74, 9.64], [-0.0, -10.62, 10.75], [-0.0, -8.85, 11.85], [-4.6, -9.73, 14.21], [-6.13, -8.86, 16.64], [-0.0, -10.62, 17.8], [-4.5, -9.73, 18.87], [-1.54, -6.21, 7.19], [-0.0, -7.08, 9.64], [-1.54, -7.97, 10.75], [-1.54, -6.2, 11.85], [0.0, -7.08, 14.21], [-1.51, -6.2, 16.58], [-1.54, -7.97, 17.72], [-0.0, -7.08, 18.9], [-3.07, -3.55, 7.19], [-1.54, -4.43, 9.64], [-3.07, -5.31, 10.75], [-3.07, -3.54, 11.85], [-1.53, -4.42, 14.21], [-3.07, -3.51, 16.57], [-3.07, -5.26, 17.56], [-1.53, -4.44, 18.79], [-4.61, -0.9, 7.19], [-3.07, -1.77, 9.64], [-4.6, -2.66, 10.75], [-4.6, -0.89, 11.85], [-3.06, -1.77, 14.21], [-4.62, -0.91, 16.6], [-4.62, -2.65, 17.72], [-3.07, -1.78, 18.8], [-0.01, -3.55, 7.19], [-4.6, -4.43, 9.64], [-0.0, -5.31, 10.75], [-0.0, -3.54, 11.85], [-4.6, -4.42, 14.21], [-6.13, -3.52, 16.61], [-0.0, -5.34, 17.73], [-4.6, -4.44, 18.79], [-1.54, -0.9, 7.19], [-0.0, -1.77, 9.64], [-1.54, -2.66, 10.75], [-1.54, -0.89, 11.85], [0.0, -1.77, 14.21], [-1.51, -0.91, 16.6], [-1.51, -2.65, 17.72], [-0.0, -1.75, 19.03], [-3.07, -14.17, 7.19], [-1.54, -15.05, 9.64], [-3.07, -0.0, 10.75], [-3.07, -14.16, 11.85], [-1.53, -15.04, 14.21], [-3.07, -14.17, 16.54], [-3.07, 0.01, 17.68], [-1.51, -15.03, 18.78], [-0.01, -14.17, 7.19], [-4.6, -15.05, 9.64], [-0.0, -0.0, 10.75], [-0.0, -14.16, 11.85], [-4.6, -15.04, 14.21], [-6.13, -14.18, 16.57], [-0.0, -0.03, 17.71], [-4.62, -15.03, 18.79], [-6.13, -4.92, 33.22], [-4.7, -3.33, 32.16], [-1.43, -3.33, 32.16], [-3.06, -4.92, 31.48], [-6.13, -3.33, 30.39], [-4.58, -4.92, 29.56], [-1.55, -4.92, 29.56], [-3.06, -6.51, 28.66], [-0.0, -4.92, 27.75], [-4.6, -3.33, 26.85], [-1.53, -3.33, 26.85], [-3.06, -4.92, 25.95], [-6.13, -3.33, 25.01], [-4.6, -4.93, 24.11], [-1.53, -4.93, 24.11], [-3.06, -6.52, 23.2], [0.0, -4.97, 22.28], [-4.59, -3.35, 21.45], [-1.54, -3.35, 21.45], [-3.06, -4.94, 20.58], [-6.13, -8.11, 33.22], [-4.7, -6.51, 32.16], [-1.43, -6.52, 32.16], [-3.06, -8.11, 31.48], [-6.13, -6.51, 30.39], [-4.58, -8.11, 29.56], [-1.55, -8.11, 29.56], [-3.06, -9.7, 28.66], [-0.0, -8.1, 27.75], [-4.6, -6.51, 26.85], [-1.53, -6.51, 26.85], [-3.06, -8.11, 25.95], [-6.13, -6.5, 25.04], [-4.6, -8.08, 24.15], [-1.52, -8.08, 24.15], [-3.06, -9.7, 23.36], [-6.13, -8.0, 22.3], [-4.57, -6.53, 21.38], [-1.55, -6.53, 21.38], [-3.06, -8.32, 20.63], [-6.13, -11.29, 33.22], [-4.7, -9.7, 32.16], [-1.43, -9.7, 32.16], [-3.06, -11.29, 31.48], [-6.13, -9.7, 30.39], [-4.58, -11.29, 29.56], [-1.55, -11.29, 29.56], [-3.06, -12.88, 28.66], [-0.0, -11.29, 27.75], [-4.6, -9.7, 26.85], [-1.53, -9.7, 26.85], [-3.06, -11.29, 25.95], [-6.13, -9.7, 25.04], [-4.6, -11.32, 24.15], [-1.52, -11.32, 24.15], [-3.06, -12.88, 23.19], [-6.13, -11.37, 22.3], [-4.66, -9.69, 21.64], [-1.47, -9.69, 21.64], [-3.06, -11.09, 20.64], [-6.13, -14.48, 33.22], [-4.7, -12.88, 32.16], [-1.43, -12.89, 32.16], [-3.06, -14.48, 31.48], [-6.13, -12.88, 30.39], [-4.58, -14.48, 29.56], [-1.55, -14.48, 29.56], [-3.06, -0.14, 28.66], [-0.0, -14.48, 27.75], [-4.6, -12.88, 26.85], [-1.53, -12.88, 26.85], [-3.06, -14.48, 25.95], [-6.13, -12.9, 25.03], [-4.6, -14.46, 24.11], [-1.53, -14.46, 24.11], [-3.06, -0.12, 23.26], [0.0, -14.44, 22.26], [-4.59, -12.85, 21.37], [-1.54, -12.85, 21.36], [-3.06, -14.43, 20.55], [-6.13, -1.74, 33.22], [-4.7, -0.14, 32.16], [-1.43, -0.15, 32.16], [-3.06, -1.74, 31.48], [-6.13, -0.14, 30.39], [-4.58, -1.74, 29.56], [-1.55, -1.74, 29.56], [-3.06, -3.33, 28.66], [-0.0, -1.73, 27.75], [-4.6, -0.14, 26.85], [-1.53, -0.14, 26.85], [-3.06, -1.73, 25.95], [-6.13, -0.14, 25.01], [-4.6, -1.73, 24.13], [-1.53, -1.73, 24.13], [-3.06, -3.35, 23.28], [-6.13, -1.73, 22.19], [-4.58, -0.13, 21.41], [-1.55, -0.13, 21.41], [-3.06, -1.75, 21.07]], "largest_force_eV_per_A": 0.029}, "run_times": ["structure search with the learned potential PET-MAD and D3 (196 atoms): 261 s on 16 vCPUs (AMD EPYC).", "r²SCAN+rVV10 relaxation of a slab in our DFT code, 3 runs (96 to 196 atoms): 58 to 614 s each on 16 vCPUs (AMD EPYC).", "r²SCAN+rVV10 single point of a slab in our DFT code (196 atoms): 205 s on 60 vCPUs (AMD EPYC).", "r²SCAN+rVV10 single point of a slab in our DFT code, 2 runs (96 to 100 atoms): 38 to 40 s each on 16 vCPUs (AMD EPYC, Intel Xeon)."]}